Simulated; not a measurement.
{"formula": "GaTe", "space_group": "C2/m", "property": "the gap's shift by zero-point motion and by warming, and its slope", "method": {"name": "the gap with temperature, starting from the crystal as relaxed in r²SCAN", "program": "VASP 6.6.1; our DFT code; the learned potential PET-OMAD", "settings": {"functional": "r2SCAN"}, "run_in": "r²SCAN", "in_general": "Second-order perturbation theory (Allen, Heine and Cardona, non-adiabatic) shifts the ground state's band edges by PBEsol's or r²SCAN's harmonic phonons, corrected for long polar waves. Thermal expansion comes from a learned potential, which relaxes the crystal itself, and its effect from the ground state's method. Anharmonicity, spin–orbit coupling and excitons are omitted. PBE's zero-point shifts mostly lie within 25% of measured ones (Miglio and others, 2020), and slopes are usually too gentle. A run that names no functional takes r²SCAN where the tool allows that for the crystal, and otherwise PBEsol. In our tests on 15 crystals, r²SCAN's zero-point shifts were 40% over measured ones at the median. PBEsol's shifts are ABINIT's or Quantum ESPRESSO 7.5's, with our own pseudopotentials. r²SCAN's are VASP's, from displaced supercells. Our scripts join the sums and work out α, the expansion, supercells' force constants and, outside ABINIT, the longest waves."}, "structure": {"cell": {"a": 18.227, "b": 4.102, "c": 10.822, "beta": 107.51}, "sites": [["Ga", "4i", 0.0623, 0, 0.0832], ["Ga", "4i", 0.263, 0, 0.6961], ["Ga", "4i", 0.3608, 0, 0.5857], ["Te", "4i", 0.044, 0, 0.3214], ["Te", "4i", 0.3346, 0, 0.3309], ["Te", "4i", 0.3486, 0, 0.9437]], "relaxed_in": "r²SCAN", "starting_structure": "a measured one from the Crystallography Open Database"}, "values": {"zero-point_shift_of_the_gap_with_r²SCAN's_phonons_in_meV": null, "shift_of_the_gap_at_300_K_from_the_static_crystal's_with_r²SCAN's_phonons_in_meV": null, "change_of_the_gap_with_temperature_near_300_K_with_r²SCAN's_phonons_in_meV/K": null, "change_of_the_gap_with_temperature_near_300_K_at_a_fixed_lattice_with_r²SCAN's_phonons_in_meV/K": null, "zero-point_shift_of_the_gap_at_a_fixed_lattice_with_r²SCAN's_phonons_in_meV": null, "shift_of_the_gap_at_300_K_at_a_fixed_lattice_with_r²SCAN's_phonons_in_meV": null, "band_gap_at_300_K_with_r²SCAN's_phonons_in_eV": null, "Fröhlich_coupling_α_of_the_more_strongly_coupled_carrier_with_r²SCAN's_phonons": null}, "notes_on_the_results": {"notes": ["The gap with temperature, by the non-adiabatic theory of Allen, Heine and Cardona in VASP, with r²SCAN's electrons and harmonic phonons in the ground state's own cell: no result. Its electrons didn't reach self-consistency in r²SCAN."]}, "run_times": {"this_calculation": ["Our DFT code, r²SCAN single point, 5 runs (12 atoms): from 11 s (60 k-points) to 32 s (108 k-points) on 4 vCPUs (Intel Xeon), summing to 2.1 min.", "Our DFT code, r²SCAN DFPT permittivity and Born charges with their ground state (12 atoms, 60 k-points, 648-point k-mesh for the field's response in a reduced basis): 19 min on 16 vCPUs (AMD EPYC).", "The learned potential PET-OMAD, relaxation, and quasi-harmonic phonons in supercells (12-atom unit cell): 2.1 min on 4 vCPUs (AMD EPYC).", "Our DFT code, r²SCAN single point with band energies (12 atoms, 36 k-points, bands at 39 k-points): 18 s on 16 vCPUs (Intel Xeon).", "Our DFT code, r²SCAN single point with band energies, 3 runs (12 atoms, 24 k-points): from 33 s (bands at 39 k-points) to 34 s (bands at 38 k-points) on 4 vCPUs (Intel Xeon), summing to 1.7 min."]}}